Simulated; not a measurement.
{"property": "XPS core-level shifts at a defect", "host": "diamond", "formula": "C", "space_group": "Fd-3m", "defect": "S on a site of C next to an interstitial H", "symbol": "S_C–H_i(+1)", "charge": 1, "series": ["Core-level shifts of S in diamond", "Core-level shifts of the host's atoms around a guest on a site of C next to an interstitial H in diamond"], "method": "Every value is calculated by DFT, and not measured, in the plane-wave PAW program VASP 6.6.1. The cell has 216 sites, on a lattice from r²SCAN in our DFT code, with one mean-value k-point, a cutoff of 410 eV and the PAW files C, H and S_GW. The start is the lowest state of this charge in an earlier search of many sites, shapes and spins, in r²SCAN and HSE06. Its relaxation is in the meta-GGA r²SCAN, as a closed shell. That state's bonds, charges and core levels are used to choose at most three atoms, within 5.5 Å of the defect. On that structure, r²SCAN, the screened hybrid HSE06 and the GGA PBEsol give each one's binding energy as the difference of two total energies (ΔSCF), without and with a whole core hole. Its electron leaves the cell, the valence electrons relax, and the atoms and the other core electrons are held. The hole has no spin, and there is no spin–orbit coupling. Such an energy holds a constant of the PAW file, so only its shift is given, from a reference in the same supercell. Our own code aligns each cell with the perfect one by its far atoms' core levels, and takes out the potential of a charged defect's images, as Kumagai and Oba's point charges (Phys. Rev. B 89, 195205) in the crystal's calculated static permittivity. The warm-ups start from neutral atoms' density, which in a charged cell draws a harmless warning from VASP's mixer (BRMIX).", "definitions": "A positive shift is to a higher binding energy. It's that between two peaks of one sample, with one Fermi level, in the limit of few defects. A defect that moves the Fermi level also moves all the peaks together, which isn't counted. A charged defect's own potential is counted, with no screening by free carriers or by a nearby defect of the other sign. The initial-state part is from the Kohn–Sham core level in the ground state, and the screening part is the rest, which is negative where the electrons screen the hole better than at the reference. The final state is the one that an SCF with a closed shell reached, and there are no satellites, widths or intensities. Few atoms lie beside a dilute defect, so a shift doesn't show that its peak could be seen. A small v is a vacancy.", "lab_check": "This method missed its lab check, whose mark was a mean miss of 25%. On 36 shifts of a host's atom with one or two known bonds changed, r²SCAN's mean miss was 0.63 eV, or 56% of the measured shifts' mean size (59% in HSE06 and 52% in PBEsol). Of the 34 that were measured at 0.3 eV or more, it gave 33 the right sign and 1 almost no shift, but it gave the smaller shift of Si–H in silicon the wrong sign. All are lines of O, C, Si, Ge or As, so no metal's line was checked, and none was measured at a lone defect in a bulk crystal. They are of the same bond at a surface, at an interface or in a film, where its strain, screening and charge differ. Our shift was too large in 13 of the 14 where our defect was charged (mostly O–H), and too small in 15 of the 22 where it was neutral. On 6 shifts between two forms of a guest, mostly in heavily doped or implanted samples, r²SCAN's mean miss was 2.55 eV (89%), with every sign right. Most of that miss is from two shifts in SiO₂ between forms of opposite charge, which it made about 2.5 times too large.", "known_error": "In our tests in r²SCAN, a cell about twice as large moved 35 shifts at 16 charged defects by a mean 0.02 eV (1.5% of their mean size) and at most 0.08, and 12 shifts at 6 neutral ones by a mean 0.04 eV (6%) and at most 0.15, at a deep defect in silicon. A cutoff of 600 eV with harder PAW files for the light elements moved 20 shifts by a mean 0.01 eV (0.7%). Like atoms' core levels in the perfect cells differ by up to 0.04 eV, and mostly by under 0.01, so a shift of under 0.1 eV means little. Searching 61 defects again, with three times the random moves, found a lower state at 7 of their 183 stable charges (4%).", "notes": ["H has no core level.", "With one k-point, atoms that should be alike beside a deep defect in silicon can differ in their places and shifts, and the most shifted of them is the one given. This host has shown the same error.", "In our tests on a few gas molecules, the frozen core of this PAW file for S made S 2p shifts about 6% larger than all-electron ΔSCF's in PySCF."], "lines": [{"line": "S 2p", "atom": "S1", "which": "the defect's own S", "neighbours_in_r²SCAN": "1 H at 1.28 Å and 4 C at 1.71 to 1.80 Å", "against": "the line of S_C(+2) in the same crystal", "shift_eV": {"r²SCAN": -2.5, "HSE06": -2.58, "PBEsol": -2.49}, "agreement_between_methods": "The three methods agree on the sign. They span 0.09 eV, or 4% of their mean size.", "parts_in_r²SCAN_eV": {"initial_state": -2.58, "screening": 0.08}, "alignment_and_images_included_in_r²SCAN_eV": -0.63, "reference_sites_in_r²SCAN": [{"neighbours": "4 C at 1.70 Å"}]}, {"line": "C 1s", "atom": "C7", "which": "the C whose bonds the defect changes most, or one of several such, which is on or near a site of its own, 1.7 Å from the nearest part of the defect", "neighbours_in_r²SCAN": "3 C at 1.51 to 1.56 Å and 1 S at 1.71 Å", "against": "the line of C in the perfect crystal", "shift_eV": {"r²SCAN": 0.97, "HSE06": 0.98, "PBEsol": 0.96}, "agreement_between_methods": "The three methods agree on the sign. They span 0.02 eV, or 2% of their mean size.", "parts_in_r²SCAN_eV": {"initial_state": 1.22, "screening": -0.25}, "alignment_and_images_included_in_r²SCAN_eV": 0.74, "reference_sites_in_r²SCAN": [{"neighbours": "4 C at 1.54 Å"}]}], "structure_in_r²SCAN": {"shape": "One S lies on a 4-fold site of C, with 1 H at 1.28 Å and 4 C at 1.71 to 1.80 Å. One H lies between the sites, with 1 S at 1.28 Å and 9 C at 1.65 to 1.91 Å. Those two atoms are 1.28 Å apart.", "largest_force_eV_per_Å": 0.02, "triplet_above_the_closed_shell_at_this_structure_and_k_point_eV": 3.98, "nearest_and_most_shifted_atoms": {"columns": "atom, x, y and z (Å from the defect's middle), and initial-state shift (eV; C 1s and S 2p) from its own site in the perfect crystal, or for one of the defect's own atoms from its reference", "rows": ["S1 0.368 0.370 -0.368 -2.58", "H2 -0.368 -0.369 0.368 –", "C3 0.509 -1.356 1.358 +1.14", "C4 -1.358 -1.356 -0.509 +1.14", "C5 -1.358 0.510 1.358 +1.14", "C6 -0.523 -0.521 -1.523 +1.21", "C7 -0.523 1.524 0.523 +1.22", "C8 1.524 -0.521 0.523 +1.21", "C9 1.405 1.407 -1.405 +0.79", "C10 -0.414 -2.227 0.414 +0.96", "C11 -2.228 -0.412 0.414 +0.96", "C12 -0.414 -0.413 2.228 +0.96", "C13 -1.349 2.303 -0.467 +1.02", "C14 0.467 2.303 1.349 +1.02", "C15 0.467 -1.348 -2.302 +1.02", "C16 2.302 -1.348 -0.467 +1.02"]}, "references": {"S_C(+2)": "One S lies on a 4-fold site of C, with 4 C at 1.70 Å."}, "primitive_cell_Å": ["0.0000 1.7799 -1.7799", "-1.7799 -1.7799 0.0000", "0.0000 1.7799 1.7799"], "supercell_matrix": [[-3, 0, 3], [-3, 0, -3], [-3, -6, -3]], "nearest_image_Å": 10.7}, "run_times": ["r²SCAN relaxation in VASP, with core levels and a triplet's single point, 2 runs (216 to 217 atoms): 224 to 302 s each on 16 vCPUs (AMD EPYC, Intel Xeon).", "r²SCAN relaxation of the perfect cell in VASP, with core levels and Bader charges (216 atoms): 156 s on 16 vCPUs (AMD EPYC).", "r²SCAN single point in VASP, and its Bader charges in critic2 (216 atoms): 141 s on 16 vCPUs (AMD EPYC).", "r²SCAN single points without a core hole and with each, in VASP, from a semilocal warm-up, 3 runs (216 to 217 atoms): 184 to 545 s each on 16 vCPUs (AMD EPYC).", "HSE06 single point without a core hole, in VASP, from a semilocal warm-up, 3 runs (216 to 217 atoms): 327 to 385 s each on 16 vCPUs (AMD EPYC, Intel Xeon).", "HSE06 single point with a core hole, in VASP, from a semilocal warm-up, 4 runs (216 to 217 atoms): 237 to 481 s each on 16 vCPUs (AMD EPYC, Intel Xeon).", "PBEsol single points without a core hole and with each, in VASP, from a semilocal warm-up, 3 runs (216 to 217 atoms): 126 to 342 s each on 16 vCPUs (AMD EPYC).", "PBEsol single point without a core hole, in VASP, from a semilocal warm-up (216 atoms): 80 s on 16 vCPUs (AMD EPYC)."]}